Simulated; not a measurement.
{"formula": "GdHO", "space_group": "F-43m", "property": "altermagnetism and spin splitting", "method": {"name": "r²SCAN", "program": "dft", "known_error": "Its classing of a given order agreed with a second analysis for all 137 antiferromagnets in our tests, so it is as sure as the calculated order and structure."}, "notes": ["The remaining notes are on the crystal's structure and ground state.", "The gap in r²SCAN is typically 20 to 30% too narrow, by our tests.", "r²SCAN can choose the wrong magnetic order, or give one to a crystal that really has none."], "values": {"is_altermagnet": false, "largest_spin_moment_within_a_sphere_μB": 6.86}, "structure": {"cell": {"a": 5.367}, "sites": [["Gd", "4a", 0, 0, 0], ["O", "4c", 0.25, 0.25, 0.25], ["H", "4d", 0.75, 0.75, 0.75]], "relaxed_in": "r²SCAN", "starting_structure": "a calculated one from the Open Quantum Materials Database"}, "ground_state": {"method": "r²SCAN", "program": "dft", "energy_above_hull_meV_per_atom": 0, "magnetic_order": "antiferromagnetic"}, "notes_on_the_results": {"notes": ["In the calculated order, spins are opposed in 2/3 of the Gd–Gd pairs at 3.79 Å and in 1/3 at 5.37 Å. The real crystal's pattern can be another.", "It isn't an altermagnet, since a translation takes one spin's atoms to the other's, which makes the two spins' bands the same at every k-point. None of the orders that were searched is one."]}}